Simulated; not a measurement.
{"series": "A molecule breaks one of a surface atom's bonds (the etchant: HF; the proton's relay: HF; the surface: amorphous SiO₂ with 1.4 free OH per nm²; the site: 2; the atom's end groups at first: F; the kind of bond: one to the solid; the earlier steps' gas: HF)", "what_changes": "the number of earlier steps on that atom", "about": "These values are gathered from the members' own records, and the series may have further members that aren't given here. A pair of members is compared in the methods that have both. The methods disagree on it if two put it in opposite orders, each by more than any stated margin, and it's otherwise too close to tell if one is within that margin. Signs are counted likewise. A percentage is null where the mean size is within the margin. Agreement between methods doesn't show that they're right.", "quantities": [{"quantity": "the barrier from the lowest earlier minimum on the surface to the saddle, in eV", "methods_and_checks": ["Plane-wave PAW DFT on slabs in VASP 6.6.1, with no zero-point terms. A learned potential proposed the structures, r²SCAN+rVV10 converged them, and any other method is a single point on those. Where 17 saddles from the same search were set against experiments, mostly for small molecules on silicon and metals, r²SCAN+rVV10's energy from the gas was off by 0.38 eV on average (70% of their mean size), and too low in 16. Against seven measured activation energies of eliminations from silanes, halodisilanes and germanes in the gas, r²SCAN+rVV10 with zero-point terms was off by 0.18 eV on average (8%), and missed our mark on the changes between like reactions (0.28 eV off, or about 100% of their mean size). On those molecules ωB97M-V (7%) and CCSD(T) (5%) met our marks. The highest step of one atom's removal didn't predict the measured activation energies of eight whole etches of Si and SiO₂, and missed our mark. Three of those, all by halogens or their atoms, had a stage for which no path to a stable product was found, and the other five were off by 0.8 eV on average (about 80%). These checks, and any counts of repeated searches, are from calculations in our DFT code, another code. The quickest 26 of 28 steps that were searched afresh in both codes had the same sort of outcome, though in one a search found only a part of the path. Their r²SCAN+rVV10 barriers and other energies differed by a mean 0.018 eV (under 2%), and by at most 0.05 eV but for two reaction energies (0.13 and 0.28 eV), whose searches probably found different products. The other 2 weren't compared. RPBE has no dispersion term, so can put a state that dispersion binds, as it does a large adsorbed molecule, far too high. The methods' agreement is therefore also counted without it. A value “on a cluster” is a hybrid's on the slab, corrected to the named method on a cluster that is cut from it, and so isn't independent of that hybrid's."], "members": [{"member": "0, (*O)₃SiF, bond to *O (a back bond)", "note": "Its own record lists a doubt.", "r²SCAN+rVV10": 1.13, "HSE06-D3(BJ)": 1.11, "rev-vdW-DF2": 1.0, "RPBE": 0.92, "ωB97M-V on a cluster": 1.23}, {"member": "1, (*O)₂SiF₂, bond to *O (a back bond)", "note": "Its own record lists a doubt.", "r²SCAN+rVV10": 0.6, "CCSD(T) on a cluster": 0.89, "HSE06-D3(BJ)": 0.72, "rev-vdW-DF2": 0.61, "RPBE": 0.84, "ωB97M-V on a cluster": 0.75}, {"member": "2, (*O)SiF₃, bond to *O (a back bond)", "note": "Its own record lists a doubt. Its adsorbed state has a molecule bonded to another atom than the reacting one, and a rise from there includes any release of that. The path's start lies 0.73 eV above the adsorbed complex. No path up to it was converged, so a higher saddle may lie there. ", "r²SCAN+rVV10": 1.17, "HSE06-D3(BJ)": 1.3, "rev-vdW-DF2": 1.18, "RPBE": 1.52, "ωB97M-V on a cluster": 1.29}], "agreement": {"margin": 0.03, "all methods but RPBE and ωB97M-V on a cluster and CCSD(T) on a cluster": {"on_each_member's_sign": {"agree": 3, "disagree": 0}, "on_each_pair's_order": {"agree": 3, "disagree": 0}}, "all methods": {"on_each_member's_sign": {"agree": 3, "disagree": 0}, "on_each_pair's_order": {"agree": 3, "disagree": 0}}, "HSE06-D3(BJ) against r²SCAN+rVV10": {"on_each_member's_sign": {"agree": 3, "disagree": 0}, "on_each_pair's_order": {"agree": 3, "disagree": 0}, "mean_difference": 0.0767, "mean_absolute_difference_as_percent_of_the_mean_size": 9.3, "mean_absolute_difference_in_changes_between_members_as_percent_of_their_mean_size": 26.3}, "rev-vdW-DF2 against r²SCAN+rVV10": {"on_each_member's_sign": {"agree": 3, "disagree": 0}, "on_each_pair's_order": {"agree": 3, "disagree": 0}, "mean_difference": -0.0367, "mean_absolute_difference_as_percent_of_the_mean_size": 5.2, "mean_absolute_difference_in_changes_between_members_as_percent_of_their_mean_size": 24.6}, "RPBE against r²SCAN+rVV10": {"on_each_member's_sign": {"agree": 3, "disagree": 0}, "on_each_pair's_order": {"agree": 3, "disagree": 0}, "mean_difference": 0.127, "mean_absolute_difference_as_percent_of_the_mean_size": 27.6, "mean_absolute_difference_in_changes_between_members_as_percent_of_their_mean_size": 98.2}, "ωB97M-V on a cluster against r²SCAN+rVV10": {"on_each_member's_sign": {"agree": 3, "disagree": 0}, "on_each_pair's_order": {"agree": 3, "disagree": 0}, "mean_difference": 0.123, "mean_absolute_difference_as_percent_of_the_mean_size": 12.8, "mean_absolute_difference_in_changes_between_members_as_percent_of_their_mean_size": 8.8}}}, {"quantity": "the largest rise on the whole way from the reactants to the products, any desorption included, in eV", "methods_and_checks": ["Plane-wave PAW DFT on slabs in VASP 6.6.1, with no zero-point terms. A learned potential proposed the structures, r²SCAN+rVV10 converged them, and any other method is a single point on those. Where 17 saddles from the same search were set against experiments, mostly for small molecules on silicon and metals, r²SCAN+rVV10's energy from the gas was off by 0.38 eV on average (70% of their mean size), and too low in 16. Against seven measured activation energies of eliminations from silanes, halodisilanes and germanes in the gas, r²SCAN+rVV10 with zero-point terms was off by 0.18 eV on average (8%), and missed our mark on the changes between like reactions (0.28 eV off, or about 100% of their mean size). On those molecules ωB97M-V (7%) and CCSD(T) (5%) met our marks. The highest step of one atom's removal didn't predict the measured activation energies of eight whole etches of Si and SiO₂, and missed our mark. Three of those, all by halogens or their atoms, had a stage for which no path to a stable product was found, and the other five were off by 0.8 eV on average (about 80%). These checks, and any counts of repeated searches, are from calculations in our DFT code, another code. The quickest 26 of 28 steps that were searched afresh in both codes had the same sort of outcome, though in one a search found only a part of the path. Their r²SCAN+rVV10 barriers and other energies differed by a mean 0.018 eV (under 2%), and by at most 0.05 eV but for two reaction energies (0.13 and 0.28 eV), whose searches probably found different products. The other 2 weren't compared. RPBE has no dispersion term, so can put a state that dispersion binds, as it does a large adsorbed molecule, far too high. The methods' agreement is therefore also counted without it. A value “on a cluster” is a hybrid's on the slab, corrected to the named method on a cluster that is cut from it, and so isn't independent of that hybrid's."], "members": [{"member": "0, (*O)₃SiF, bond to *O (a back bond)", "note": "Its own record lists a doubt.", "r²SCAN+rVV10": 1.13, "HSE06-D3(BJ)": 1.11, "rev-vdW-DF2": 1.0, "RPBE": 1.01, "ωB97M-V on a cluster": 1.23}, {"member": "1, (*O)₂SiF₂, bond to *O (a back bond)", "note": "Its own record lists a doubt.", "r²SCAN+rVV10": 0.6, "CCSD(T) on a cluster": 0.89, "HSE06-D3(BJ)": 0.72, "rev-vdW-DF2": 0.61, "RPBE": 0.84, "ωB97M-V on a cluster": 0.75}, {"member": "2, (*O)SiF₃, bond to *O (a back bond)", "note": "Its own record lists a doubt. Its adsorbed state has a molecule bonded to another atom than the reacting one, and a rise from there includes any release of that. It includes the relay's own desorption. In r²SCAN+rVV10 its surface after the step lies 0.18 eV above the lowest product found, so a better way to the gas may need up to that much less. ", "r²SCAN+rVV10": 1.46, "HSE06-D3(BJ)": 1.34, "rev-vdW-DF2": 1.25, "RPBE": 1.52, "ωB97M-V on a cluster": 1.37}], "agreement": {"margin": 0.03, "all methods but RPBE and ωB97M-V on a cluster and CCSD(T) on a cluster": {"on_each_member's_sign": {"agree": 3, "disagree": 0}, "on_each_pair's_order": {"agree": 3, "disagree": 0}}, "all methods": {"on_each_member's_sign": {"agree": 3, "disagree": 0}, "on_each_pair's_order": {"agree": 3, "disagree": 0}}, "HSE06-D3(BJ) against r²SCAN+rVV10": {"on_each_member's_sign": {"agree": 3, "disagree": 0}, "on_each_pair's_order": {"agree": 3, "disagree": 0}, "mean_difference": -0.00667, "mean_absolute_difference_as_percent_of_the_mean_size": 8.2, "mean_absolute_difference_in_changes_between_members_as_percent_of_their_mean_size": 27.9}, "rev-vdW-DF2 against r²SCAN+rVV10": {"on_each_member's_sign": {"agree": 3, "disagree": 0}, "on_each_pair's_order": {"agree": 3, "disagree": 0}, "mean_difference": -0.11, "mean_absolute_difference_as_percent_of_the_mean_size": 11.0, "mean_absolute_difference_in_changes_between_members_as_percent_of_their_mean_size": 25.6}, "RPBE against r²SCAN+rVV10": {"on_each_member's_sign": {"agree": 3, "disagree": 0}, "on_each_pair's_order": {"agree": 3, "disagree": 0}, "mean_difference": 0.06, "mean_absolute_difference_as_percent_of_the_mean_size": 13.2, "mean_absolute_difference_in_changes_between_members_as_percent_of_their_mean_size": 41.9}, "ωB97M-V on a cluster against r²SCAN+rVV10": {"on_each_member's_sign": {"agree": 3, "disagree": 0}, "on_each_pair's_order": {"agree": 3, "disagree": 0}, "mean_difference": 0.0533, "mean_absolute_difference_as_percent_of_the_mean_size": 10.7, "mean_absolute_difference_in_changes_between_members_as_percent_of_their_mean_size": 27.9}}}, {"quantity": "the saddle's energy from the gas, in eV", "methods_and_checks": ["Plane-wave PAW DFT on slabs in VASP 6.6.1, with no zero-point terms. A learned potential proposed the structures, r²SCAN+rVV10 converged them, and any other method is a single point on those. Where 17 saddles from the same search were set against experiments, mostly for small molecules on silicon and metals, r²SCAN+rVV10's energy from the gas was off by 0.38 eV on average (70% of their mean size), and too low in 16. Against seven measured activation energies of eliminations from silanes, halodisilanes and germanes in the gas, r²SCAN+rVV10 with zero-point terms was off by 0.18 eV on average (8%), and missed our mark on the changes between like reactions (0.28 eV off, or about 100% of their mean size). On those molecules ωB97M-V (7%) and CCSD(T) (5%) met our marks. The highest step of one atom's removal didn't predict the measured activation energies of eight whole etches of Si and SiO₂, and missed our mark. Three of those, all by halogens or their atoms, had a stage for which no path to a stable product was found, and the other five were off by 0.8 eV on average (about 80%). These checks, and any counts of repeated searches, are from calculations in our DFT code, another code. The quickest 26 of 28 steps that were searched afresh in both codes had the same sort of outcome, though in one a search found only a part of the path. Their r²SCAN+rVV10 barriers and other energies differed by a mean 0.018 eV (under 2%), and by at most 0.05 eV but for two reaction energies (0.13 and 0.28 eV), whose searches probably found different products. The other 2 weren't compared. RPBE has no dispersion term, so can put a state that dispersion binds, as it does a large adsorbed molecule, far too high. The methods' agreement is therefore also counted without it. A value “on a cluster” is a hybrid's on the slab, corrected to the named method on a cluster that is cut from it, and so isn't independent of that hybrid's."], "members": [{"member": "0, (*O)₃SiF, bond to *O (a back bond)", "note": "Its own record lists a doubt.", "r²SCAN+rVV10": 0.15, "HSE06-D3(BJ)": 0.41, "rev-vdW-DF2": 0.23, "RPBE": 1.01, "ωB97M-V on a cluster": 0.45}, {"member": "1, (*O)₂SiF₂, bond to *O (a back bond)", "note": "Its own record lists a doubt.", "r²SCAN+rVV10": -0.36, "CCSD(T) on a cluster": 0.09, "HSE06-D3(BJ)": -0.12, "rev-vdW-DF2": -0.26, "RPBE": 0.49, "ωB97M-V on a cluster": -0.08}, {"member": "2, (*O)SiF₃, bond to *O (a back bond)", "note": "Its own record lists a doubt. Its adsorbed state has a molecule bonded to another atom than the reacting one, and a rise from there includes any release of that. ", "r²SCAN+rVV10": -0.22, "HSE06-D3(BJ)": 0.15, "rev-vdW-DF2": -0.02, "RPBE": 1.04, "ωB97M-V on a cluster": 0.08}], "agreement": {"margin": 0.03, "all methods but RPBE and ωB97M-V on a cluster and CCSD(T) on a cluster": {"on_each_member's_sign": {"agree": 2, "disagree": 1}, "on_each_pair's_order": {"agree": 3, "disagree": 0}}, "all methods": {"on_each_member's_sign": {"agree": 1, "disagree": 2}, "on_each_pair's_order": {"agree": 2, "disagree": 0, "too_close_to_tell": 1}}, "HSE06-D3(BJ) against r²SCAN+rVV10": {"on_each_member's_sign": {"agree": 2, "disagree": 1}, "on_each_pair's_order": {"agree": 3, "disagree": 0}, "mean_difference": 0.29, "mean_absolute_difference_as_percent_of_the_mean_size": 119.2, "mean_absolute_difference_in_changes_between_members_as_percent_of_their_mean_size": 25.5}, "rev-vdW-DF2 against r²SCAN+rVV10": {"on_each_member's_sign": {"agree": 2, "disagree": 0, "too_close_to_tell": 1}, "on_each_pair's_order": {"agree": 3, "disagree": 0}, "mean_difference": 0.127, "mean_absolute_difference_as_percent_of_the_mean_size": 52.1, "mean_absolute_difference_in_changes_between_members_as_percent_of_their_mean_size": 23.5}, "RPBE against r²SCAN+rVV10": {"on_each_member's_sign": {"agree": 1, "disagree": 2}, "on_each_pair's_order": {"agree": 2, "disagree": 0, "too_close_to_tell": 1}, "mean_difference": 0.99, "mean_absolute_difference_as_percent_of_the_mean_size": 406.8, "mean_absolute_difference_in_changes_between_members_as_percent_of_their_mean_size": 80.4}, "ωB97M-V on a cluster against r²SCAN+rVV10": {"on_each_member's_sign": {"agree": 2, "disagree": 1}, "on_each_pair's_order": {"agree": 3, "disagree": 0}, "mean_difference": 0.293, "mean_absolute_difference_as_percent_of_the_mean_size": 120.5, "mean_absolute_difference_in_changes_between_members_as_percent_of_their_mean_size": 3.9}}}, {"quantity": "the adsorption energy, in eV", "methods_and_checks": ["Plane-wave PAW DFT on slabs in VASP 6.6.1, with no zero-point terms. A learned potential proposed the structures, r²SCAN+rVV10 converged them, and any other method is a single point on those. Where 17 saddles from the same search were set against experiments, mostly for small molecules on silicon and metals, r²SCAN+rVV10's energy from the gas was off by 0.38 eV on average (70% of their mean size), and too low in 16. Against seven measured activation energies of eliminations from silanes, halodisilanes and germanes in the gas, r²SCAN+rVV10 with zero-point terms was off by 0.18 eV on average (8%), and missed our mark on the changes between like reactions (0.28 eV off, or about 100% of their mean size). On those molecules ωB97M-V (7%) and CCSD(T) (5%) met our marks. The highest step of one atom's removal didn't predict the measured activation energies of eight whole etches of Si and SiO₂, and missed our mark. Three of those, all by halogens or their atoms, had a stage for which no path to a stable product was found, and the other five were off by 0.8 eV on average (about 80%). These checks, and any counts of repeated searches, are from calculations in our DFT code, another code. The quickest 26 of 28 steps that were searched afresh in both codes had the same sort of outcome, though in one a search found only a part of the path. Their r²SCAN+rVV10 barriers and other energies differed by a mean 0.018 eV (under 2%), and by at most 0.05 eV but for two reaction energies (0.13 and 0.28 eV), whose searches probably found different products. The other 2 weren't compared. RPBE has no dispersion term, so can put a state that dispersion binds, as it does a large adsorbed molecule, far too high. The methods' agreement is therefore also counted without it. A value “on a cluster” is a hybrid's on the slab, corrected to the named method on a cluster that is cut from it, and so isn't independent of that hybrid's."], "members": [{"member": "0, (*O)₃SiF, bond to *O (a back bond)", "note": "Its own record lists a doubt.", "r²SCAN+rVV10": -0.98, "HSE06-D3(BJ)": -0.7, "rev-vdW-DF2": -0.78, "RPBE": 0.09, "ωB97M-V on a cluster": -0.78}, {"member": "1, (*O)₂SiF₂, bond to *O (a back bond)", "note": "Its own record lists a doubt.", "r²SCAN+rVV10": -0.96, "CCSD(T) on a cluster": -0.79, "HSE06-D3(BJ)": -0.84, "rev-vdW-DF2": -0.87, "RPBE": -0.35, "ωB97M-V on a cluster": -0.83}, {"member": "2, (*O)SiF₃, bond to *O (a back bond)", "note": "Its own record lists a doubt. Its adsorbed state has a molecule bonded to another atom than the reacting one, and a rise from there includes any release of that. ", "r²SCAN+rVV10": -1.39, "HSE06-D3(BJ)": -1.15, "rev-vdW-DF2": -1.21, "RPBE": -0.48, "ωB97M-V on a cluster": -1.21}], "agreement": {"margin": 0.03, "all methods but RPBE and ωB97M-V on a cluster and CCSD(T) on a cluster": {"on_each_member's_sign": {"agree": 3, "disagree": 0}, "on_each_pair's_order": {"agree": 2, "disagree": 0, "too_close_to_tell": 1}}, "all methods": {"on_each_member's_sign": {"agree": 2, "disagree": 1}, "on_each_pair's_order": {"agree": 2, "disagree": 0, "too_close_to_tell": 1}}, "HSE06-D3(BJ) against r²SCAN+rVV10": {"on_each_member's_sign": {"agree": 3, "disagree": 0}, "on_each_pair's_order": {"agree": 2, "disagree": 0, "too_close_to_tell": 1}, "mean_difference": 0.213, "mean_absolute_difference_as_percent_of_the_mean_size": 19.2, "mean_absolute_difference_in_changes_between_members_as_percent_of_their_mean_size": 37.2}, "rev-vdW-DF2 against r²SCAN+rVV10": {"on_each_member's_sign": {"agree": 3, "disagree": 0}, "on_each_pair's_order": {"agree": 2, "disagree": 0, "too_close_to_tell": 1}, "mean_difference": 0.157, "mean_absolute_difference_as_percent_of_the_mean_size": 14.1, "mean_absolute_difference_in_changes_between_members_as_percent_of_their_mean_size": 25.6}, "RPBE against r²SCAN+rVV10": {"on_each_member's_sign": {"agree": 2, "disagree": 1}, "on_each_pair's_order": {"agree": 2, "disagree": 0, "too_close_to_tell": 1}, "mean_difference": 0.863, "mean_absolute_difference_as_percent_of_the_mean_size": 77.8, "mean_absolute_difference_in_changes_between_members_as_percent_of_their_mean_size": 107.0}, "ωB97M-V on a cluster against r²SCAN+rVV10": {"on_each_member's_sign": {"agree": 3, "disagree": 0}, "on_each_pair's_order": {"agree": 2, "disagree": 0, "too_close_to_tell": 1}, "mean_difference": 0.17, "mean_absolute_difference_as_percent_of_the_mean_size": 15.3, "mean_absolute_difference_in_changes_between_members_as_percent_of_their_mean_size": 16.3}}}, {"quantity": "the reaction energy, in eV", "methods_and_checks": ["Plane-wave PAW DFT on slabs in VASP 6.6.1, with no zero-point terms. A learned potential proposed the structures, r²SCAN+rVV10 converged them, and any other method is a single point on those. Where 17 saddles from the same search were set against experiments, mostly for small molecules on silicon and metals, r²SCAN+rVV10's energy from the gas was off by 0.38 eV on average (70% of their mean size), and too low in 16. Against seven measured activation energies of eliminations from silanes, halodisilanes and germanes in the gas, r²SCAN+rVV10 with zero-point terms was off by 0.18 eV on average (8%), and missed our mark on the changes between like reactions (0.28 eV off, or about 100% of their mean size). On those molecules ωB97M-V (7%) and CCSD(T) (5%) met our marks. The highest step of one atom's removal didn't predict the measured activation energies of eight whole etches of Si and SiO₂, and missed our mark. Three of those, all by halogens or their atoms, had a stage for which no path to a stable product was found, and the other five were off by 0.8 eV on average (about 80%). These checks, and any counts of repeated searches, are from calculations in our DFT code, another code. The quickest 26 of 28 steps that were searched afresh in both codes had the same sort of outcome, though in one a search found only a part of the path. Their r²SCAN+rVV10 barriers and other energies differed by a mean 0.018 eV (under 2%), and by at most 0.05 eV but for two reaction energies (0.13 and 0.28 eV), whose searches probably found different products. The other 2 weren't compared. RPBE has no dispersion term, so can put a state that dispersion binds, as it does a large adsorbed molecule, far too high. The methods' agreement is therefore also counted without it. A value “on a cluster” is a hybrid's on the slab, corrected to the named method on a cluster that is cut from it, and so isn't independent of that hybrid's."], "members": [{"member": "0, (*O)₃SiF, bond to *O (a back bond)", "note": "Its own record lists a doubt. It's to the lowest product found. The path's own is -2.12 eV in r²SCAN+rVV10.", "r²SCAN+rVV10": -2.17, "HSE06-D3(BJ)": -2.05, "rev-vdW-DF2": -1.83, "RPBE": -1.53}, {"member": "1, (*O)₂SiF₂, bond to *O (a back bond)", "note": "Its own record lists a doubt. It's to the lowest product found, which is at another bond or site than the path. The path's own is -0.42 eV in r²SCAN+rVV10.", "r²SCAN+rVV10": -0.57, "HSE06-D3(BJ)": -0.55, "rev-vdW-DF2": -0.57, "RPBE": -0.58}, {"member": "2, (*O)SiF₃, bond to *O (a back bond)", "note": "Its own record lists a doubt. Its adsorbed state has a molecule bonded to another atom than the reacting one, and a rise from there includes any release of that. It's to the lowest product found. The path's own is +0.07 eV in r²SCAN+rVV10.", "r²SCAN+rVV10": -0.11, "HSE06-D3(BJ)": -0.04, "rev-vdW-DF2": -0.15, "RPBE": -0.47}], "agreement": {"margin": 0.03, "all methods but RPBE": {"on_each_member's_sign": {"agree": 3, "disagree": 0}, "on_each_pair's_order": {"agree": 3, "disagree": 0}}, "all methods": {"on_each_member's_sign": {"agree": 3, "disagree": 0}, "on_each_pair's_order": {"agree": 3, "disagree": 0}}, "HSE06-D3(BJ) against r²SCAN+rVV10": {"on_each_member's_sign": {"agree": 3, "disagree": 0}, "on_each_pair's_order": {"agree": 3, "disagree": 0}, "mean_difference": 0.07, "mean_absolute_difference_as_percent_of_the_mean_size": 7.4, "mean_absolute_difference_in_changes_between_members_as_percent_of_their_mean_size": 4.9}, "rev-vdW-DF2 against r²SCAN+rVV10": {"on_each_member's_sign": {"agree": 3, "disagree": 0}, "on_each_pair's_order": {"agree": 3, "disagree": 0}, "mean_difference": 0.1, "mean_absolute_difference_as_percent_of_the_mean_size": 13.3, "mean_absolute_difference_in_changes_between_members_as_percent_of_their_mean_size": 18.4}, "RPBE against r²SCAN+rVV10": {"on_each_member's_sign": {"agree": 3, "disagree": 0}, "on_each_pair's_order": {"agree": 3, "disagree": 0}, "mean_difference": 0.09, "mean_absolute_difference_as_percent_of_the_mean_size": 35.4, "mean_absolute_difference_in_changes_between_members_as_percent_of_their_mean_size": 48.5}}}]}